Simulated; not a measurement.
{"formula": "Sr3V2O7", "space_group": "I4/mmm", "property": "core-level shift in X-ray photoemission", "of": {"line": "Sr 3d", "reference": "strontium, in space group 225"}, "method": {"name": "r²SCAN without a U or spin–orbit coupling, with a core electron lifted to the Fermi level on one atom in a supercell of 96 atoms, and the valence electrons relaxed (ΔSCF). Our own script subtracts the reference crystal's result", "program": "VASP 6.6.1", "known_error": "Our only tests on magnets were ten lines of Fe, Co, Ni, NiO, Co₃Sn₂S₂, CuBi₂O₄ and VN (to which r²SCAN gives moments), of which divalent Cu's lay 1.5 eV below the measured one, and the others from 0.7 below to 0.4 above, while in ionic oxides without moments most lines were about 1 eV too high."}, "notes": ["A positive shift is a higher binding energy than the reference's. The initial-state part is from the level's depth in the ground state, and the screening part is positive where the hole is screened less well than in the reference. Satellites, vibrations and surfaces are left out.", "The level's depth is from the crystal's own cell, and the screening part from two runs of the supercell with the same settings, with the hole and without. There the hole's atom is a species of its own, and the others may have softer PAW files.", "The reference was calculated at its measured structure.", "The remaining notes are on the crystal's structure and ground state.", "The measured crystal that matches it was made under high pressure, and may be only metastable at normal pressure.", "r²SCAN+U can choose the wrong magnetic order, or give one to a crystal that really has none.", "A U can give moments to a compound with one d electron that really has none, as it does the metal SrVO₃, and VO₂, whose ions really pair."], "caution": "Some of these results are doubtful; see the notes after them.", "values": {"binding_energy_shift_eV": null, "counted_from": "the Fermi level", "reference_counted_from": "the Fermi level"}, "structure": {"cell": {"a": 3.917, "c": 19.705}, "sites": [["Sr", "2a", 0, 0, 0], ["Sr", "4e", 0, 0, 0.1803], ["V", "4e", 0, 0, 0.4025], ["O", "2b", 0, 0, 0.5], ["O", "4e", 0, 0, 0.3083], ["O", "8g", 0, 0.5, 0.0953]], "relaxed_in": "r²SCAN+U (U = 1 eV on V)", "starting_structure": "a measured one from the Crystallography Open Database"}, "ground_state": {"method": "r²SCAN+U", "program": "our DFT code", "energy_above_hull_meV_per_atom": 7, "magnetic_order": "antiferromagnetic", "kind_of_order_is_decided_in_this_method": false}, "notes_on_the_results": {"notes": ["A magnetic oxide or halide that has no gap here may be a false metal, whose orbitals can rearrange throughout the supercell once the hole lowers the symmetry, and so make the hole too cheap. In a cell of 48 atoms a hole's cost differs by 0.30 eV, for that reason or another, so these numbers aren't counted as this crystal's values.", "These are the figures that aren't counted. Sr1: 132.72 eV, which is 1.48 lower than in strontium: −2.64 from the level's depth in the ground state, and +1.17 from the screening of the hole. Sr2: 132.87 eV, which is 1.33 lower than in strontium: −2.43 from the level's depth in the ground state, and +1.09 from the screening of the hole.", "The spins were started in the crystal's antiferromagnetic order, but without its U. The reference, strontium, is calculated with no moments allowed, so any shift includes what the moments themselves do.", "Its ground state has a gap, but any that it has in VASP's r²SCAN is too narrow to be told from none on this mesh, so it is treated as a metal.", "The remaining notes are on the crystal's structure and ground state.", "The magnetic order is undecided, since a last start reached a state below the one that is given, and no other orders were tried there.", "Against the structure on which the magnetic orders were first compared, the lowest one's relaxation strains the crystal by up to 1.9% and shifts atoms by up to 0.07 Å.", "Relaxed from bonds that are long and short in turn from ion to ion, which the starting structure's symmetry forbids, the crystal reaches a state with parallel spins that lies 43 meV per V below the state that is given, with a gap of about 0.6 eV. That shifts atoms by up to 0.07 Å, and the gain includes any tilts or other moves that come with it. So it would distort, and the values are the undistorted crystal's."]}, "run_times": {"this_property": ["VASP, r²SCAN ground state with its core levels, 2 runs: 19 s (1 atom, 16×16×16 k-mesh) and 14 min (24 atoms, 189 k-points, spin-polarised) on 16 vCPUs.", "VASP, r²SCAN ΔSCF core-level binding energy from a ground state and a core-hole run, 5 runs: from 13 min (27 atoms, 16 k-points) to 7.9 h (96 atoms, 18 k-points, spin-polarised) on 16 vCPUs, summing to 11 h.", "Together these used 185 vCPU-hours.", "Its runs, timed or not, include those on its reference."]}}